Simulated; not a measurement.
{"material": "amorphous Si₀.₈Zr₀.₂O₂ on Si", "family": "amorphous insulators on silicon, germanium and other cubic channels", "design": {"channel": "Si", "host": "Si", "guest": "Zr", "share": 0.2, "nitrogen": 0}, "what": "one cell of amorphous Si₀.₈Zr₀.₂O₂", "formula": "Zr7O70Si28", "method": "Quenched from the melt with the learned potential PET-MAD, which also gave the vibrations, and relaxed with its cell in r²SCAN (our DFT code). The gap with vibrations is from one snapshot, so its difference from the gap at rest is noisy. A gap is at Γ. It passes over one filled level for every 20 anions, and up to as many empty ones that are spread over fewer than ten atoms. The optical permittivity is from r²SCAN in VASP.", "check_against_measurements": {"summary": "This method failed its check, against internal photoemission from one group on 12 channels and photoemission from seven groups on silicon. Between channels, a change in the insulator's conduction edge over the channel's valence edge was 0.68 eV off (root mean square), where 0.5 was allowed and predicting no change gives 0.70. A change of insulator was 0.69 eV off for electrons, against 0.64, and 0.87 for holes, against 0.92. Without silica, both were about twice as far off as predicting no change. Against internal photoemission, the conduction edges of insulators other than silica lay 0.5 eV too low on silicon, on average, and 0.5 eV too high on germanium. Barriers for holes were 0.7 eV too high on average, and Al₂O₃'s and HfO₂'s on silicon 0.9 to 2.3 eV too high. Nine of the alloy channels weren't compared, SiGe among them. The channel's gap, which the barrier for electrons subtracts, is unchecked, as are the density, the permittivity and the bonds.", "properties": {}}, "caveats": ["By our own rule, a cell is partly crystallised if its cations' strongest Bragg peak is over half a perfect crystal's. Glassy ones have 0.15 to 0.4 of it, and some lie between.", "The hybrid's gaps of these glasses can miss those of real films by about 2 eV either way. Silica's is 9.9 eV against a measured 8.9 (Afanas'ev and Stesmans, 2000)."], "quench_ps": 13.8, "partly_crystallised": false, "density_g_cm3": 2.578, "optical_permittivity_zz": 2.361, "gap_ev": {"r2scan": 5.688, "hse06": 6.38, "dielectric_dependent_pbe0": 8.945, "dielectric_dependent_pbe0_with_vibrations": 8.68}, "cations": {"Si": {"anions_around": 4.036, "median_bond_angstrom": 1.62}, "Zr": {"anions_around": 5.286, "median_bond_angstrom": 2.028}}, "largest_force_left_ev_angstrom": 0.045, "structure_from_learned_potential": {"lattice_angstrom": [[11.798, 0.0, 0.0], [0.0, 11.798, 0.0], [0.0, 0.0, 11.798]], "sites_fractional": [["O", 0.2549, 0.2251, 0.0544], ["Si", 0.0808, 0.1599, 0.54], ["Si", 0.5399, 0.0547, 0.1278], ["O", 0.7389, 0.4925, 0.8351], ["Si", 0.4321, 0.9812, 0.9103], ["O", 0.659, 0.5928, 0.017], ["O", 0.4742, 0.3295, 0.1926], ["Si", 0.3261, 0.23, 0.5157], ["O", 0.2964, 0.575, 0.6011], ["O", 0.4887, 0.4577, 0.4492], ["Si", 0.0318, 0.9318, 0.6169], ["O", 0.2621, 0.5722, 0.8189], ["O", 0.7357, 0.7879, 0.5459], ["Si", 0.4458, 0.7423, 0.8713], ["O", 0.0229, 0.642, 0.5199], ["O", 0.2053, 0.1105, 0.2784], ["O", 0.1402, 0.035, 0.0831], ["O", 0.1834, 0.64, 0.0237], ["O", 0.1124, 0.8527, 0.5427], ["Si", 0.0538, 0.1144, 0.7747], ["O", 0.6121, 0.1914, 0.4314], ["O", 0.6237, 0.9828, 0.2102], ["Si", 0.2382, 0.4641, 0.5434], ["O", 0.9897, 0.0985, 0.2535], ["O", 0.8521, 0.2003, 0.9993], ["O", 0.7107, 0.0917, 0.8504], ["O", 0.0874, 0.9872, 0.7316], ["Zr", 0.4359, 0.7005, 0.1821], ["O", 0.5099, 0.0126, 0.8014], ["O", 0.4322, 0.1562, 0.5626], ["O", 0.7237, 0.5178, 0.6115], ["Si", 0.665, 0.727, 0.9988], ["Zr", 0.1452, 0.7635, 0.1379], ["Zr", 0.3799, 0.4787, 0.3113], ["O", 0.5789, 0.7621, 0.8992], ["O", 0.0316, 0.2359, 0.4372], ["O", 0.7113, 0.3882, 0.4364], ["O", 0.7042, 0.9003, 0.7379], ["Zr", 0.3301, 0.2122, 0.2343], ["O", 0.3777, 0.8577, 0.8916], ["Si", 0.209, 0.11, 0.9892], ["O", 0.5167, 0.9762, 0.0181], ["O", 0.2422, 0.4836, 0.4098], ["O", 0.6325, 0.0743, 0.6291], ["O", 0.7904, 0.7724, 0.9771], ["O", 0.1024, 0.9015, 0.2643], ["Si", 0.5682, 0.1746, 0.5623], ["Si", 0.7184, 0.4771, 0.9746], ["O", 0.2862, 0.4399, 0.9856], ["O", 0.5964, 0.1717, 0.0842], ["Si", 0.2152, 0.3614, 0.0705], ["Si", 0.783, 0.4948, 0.4802], ["O", 0.8232, 0.1944, 0.3762], ["O", 0.0084, 0.0423, 0.5348], ["Si", 0.8768, 0.8617, 0.0414], ["Zr", 0.0567, 0.7659, 0.4058], ["O", 0.2497, 0.372, 0.2025], ["Si", 0.9518, 0.2091, 0.3282], ["O", 0.4604, 0.4924, 0.7239], ["O", 0.6889, 0.3018, 0.2354], ["Si", 0.7079, 0.2664, 0.3671], ["Zr", 0.5522, 0.4429, 0.5946], ["O", 0.9278, 0.5294, 0.7004], ["O", 0.0682, 0.2043, 0.6709], ["O", 0.7621, 0.61, 0.4115], ["Si", 0.7977, 0.5599, 0.7299], ["Si", 0.6879, 0.8635, 0.2102], ["O", 0.9105, 0.4556, 0.4968], ["O", 0.8148, 0.8762, 0.1651], ["Si", 0.835, 0.0973, 0.9104], ["O", 0.4239, 0.7039, 0.7422], ["O", 0.8652, 0.9795, 0.9729], ["Si", 0.1092, 0.032, 0.2234], ["Si", 0.9995, 0.5237, 0.5795], ["O", 0.402, 0.6484, 0.9636], ["Si", 0.64, 0.0207, 0.7559], ["Si", 0.7707, 0.749, 0.4196], ["Si", 0.2798, 0.5743, 0.9565], ["O", 0.4264, 0.0814, 0.1943], ["O", 0.4276, 0.6474, 0.335], ["O", 0.5935, 0.2892, 0.6322], ["O", 0.1276, 0.1466, 0.8857], ["Si", 0.5936, 0.3006, 0.1331], ["O", 0.115, 0.6784, 0.2755], ["O", 0.0017, 0.8161, 0.054], ["Si", 0.7877, 0.8163, 0.6699], ["O", 0.9133, 0.8693, 0.6553], ["O", 0.8414, 0.4605, 0.0297], ["O", 0.3567, 0.2706, 0.3885], ["O", 0.6794, 0.8025, 0.3315], ["Si", 0.3578, 0.5838, 0.7219], ["O", 0.3239, 0.06, 0.9351], ["O", 0.3076, 0.3492, 0.5846], ["O", 0.8939, 0.7926, 0.3854], ["O", 0.6145, 0.7753, 0.1234], ["O", 0.9473, 0.3153, 0.242], ["O", 0.6363, 0.378, 0.025], ["O", 0.3896, 0.5483, 0.1542], ["Zr", 0.9272, 0.3271, 0.0781], ["O", 0.1115, 0.449, 0.5952], ["O", 0.9215, 0.1173, 0.8065], ["O", 0.2166, 0.1489, 0.5224], ["O", 0.7856, 0.6955, 0.7391], ["O", 0.3101, 0.802, 0.1542], ["O", 0.0831, 0.363, 0.0383]]}, "structure_after_r2scan": {"lattice_angstrom": [[11.849, -0.018, 0.096], [-0.018, 12.05, 0.192], [0.096, 0.192, 11.482]], "sites_fractional": [["O", 0.2575, 0.213, 0.0511], ["Si", 0.0852, 0.1601, 0.5359], ["Si", 0.5405, 0.062, 0.1282], ["O", 0.7304, 0.4992, 0.8335], ["Si", 0.4274, 0.9782, 0.9084], ["O", 0.6695, 0.6013, 0.023], ["O", 0.4703, 0.3341, 0.1941], ["Si", 0.3267, 0.2334, 0.5243], ["O", 0.2951, 0.5682, 0.6137], ["O", 0.4838, 0.4449, 0.4527], ["Si", 0.0273, 0.9355, 0.6156], ["O", 0.281, 0.574, 0.8437], ["O", 0.7279, 0.7846, 0.5448], ["Si", 0.4535, 0.7417, 0.869], ["O", 0.0234, 0.6474, 0.5284], ["O", 0.2035, 0.0995, 0.2851], ["O", 0.1384, 0.0303, 0.0854], ["O", 0.1892, 0.6403, 0.0308], ["O", 0.1097, 0.857, 0.5452], ["Si", 0.0455, 0.1148, 0.7739], ["O", 0.6116, 0.2038, 0.4341], ["O", 0.6334, 0.9889, 0.1988], ["Si", 0.2394, 0.4632, 0.5502], ["O", 0.9886, 0.0989, 0.2557], ["O", 0.8416, 0.1962, 0.002], ["O", 0.7062, 0.08, 0.858], ["O", 0.0747, 0.9888, 0.7352], ["Zr", 0.4367, 0.6944, 0.1642], ["O", 0.5078, 0.0085, 0.7968], ["O", 0.4343, 0.1653, 0.5739], ["O", 0.7264, 0.5243, 0.6065], ["Si", 0.6722, 0.7325, 0.9922], ["Zr", 0.1471, 0.7604, 0.1375], ["Zr", 0.3806, 0.4633, 0.3033], ["O", 0.5874, 0.7627, 0.8883], ["O", 0.0383, 0.2378, 0.4304], ["O", 0.7164, 0.3959, 0.4316], ["O", 0.7018, 0.9003, 0.7343], ["Zr", 0.3252, 0.2026, 0.2411], ["O", 0.3844, 0.8523, 0.8966], ["Si", 0.2054, 0.1042, 0.9855], ["O", 0.5055, 0.9871, 0.0208], ["O", 0.2512, 0.4843, 0.4121], ["O", 0.6376, 0.0818, 0.63], ["O", 0.7963, 0.7801, 0.9677], ["O", 0.097, 0.8996, 0.2687], ["Si", 0.5699, 0.1835, 0.5696], ["Si", 0.7166, 0.4843, 0.9763], ["O", 0.2861, 0.4278, 0.9869], ["O", 0.5893, 0.1811, 0.0808], ["Si", 0.2124, 0.345, 0.0665], ["Si", 0.7864, 0.5018, 0.4729], ["O", 0.8244, 0.2014, 0.3822], ["O", 0.0124, 0.0457, 0.5288], ["Si", 0.8823, 0.862, 0.0373], ["Zr", 0.052, 0.7712, 0.4088], ["O", 0.2418, 0.3541, 0.2031], ["Si", 0.9521, 0.2094, 0.3271], ["O", 0.4675, 0.494, 0.7279], ["O", 0.6885, 0.304, 0.2318], ["Si", 0.7111, 0.2744, 0.3682], ["Zr", 0.5572, 0.444, 0.5958], ["O", 0.9245, 0.5262, 0.7034], ["O", 0.0666, 0.2041, 0.6672], ["O", 0.7615, 0.6155, 0.4016], ["Si", 0.7964, 0.5643, 0.7271], ["Si", 0.6871, 0.8673, 0.2031], ["O", 0.914, 0.4663, 0.4898], ["O", 0.8164, 0.8719, 0.1625], ["Si", 0.831, 0.0961, 0.9122], ["O", 0.4286, 0.7015, 0.7402], ["O", 0.8763, 0.9823, 0.972], ["Si", 0.1048, 0.0284, 0.2279], ["Si", 0.9996, 0.5262, 0.5805], ["O", 0.4201, 0.6516, 0.975], ["Si", 0.6398, 0.0176, 0.756], ["Si", 0.7661, 0.7511, 0.4154], ["Si", 0.2965, 0.5653, 0.9906], ["O", 0.4345, 0.0839, 0.2109], ["O", 0.4606, 0.6133, 0.307], ["O", 0.5974, 0.2931, 0.6411], ["O", 0.1194, 0.1438, 0.8861], ["Si", 0.5897, 0.3051, 0.1328], ["O", 0.1087, 0.68, 0.2802], ["O", 0.0054, 0.8146, 0.051], ["Si", 0.7841, 0.817, 0.6668], ["O", 0.9066, 0.8742, 0.6475], ["O", 0.8397, 0.4578, 0.0261], ["O", 0.3544, 0.273, 0.3906], ["O", 0.6735, 0.8061, 0.3285], ["Si", 0.363, 0.5809, 0.733], ["O", 0.3135, 0.0493, 0.9238], ["O", 0.3, 0.3461, 0.594], ["O", 0.89, 0.7961, 0.3854], ["O", 0.615, 0.7845, 0.1138], ["O", 0.9455, 0.3128, 0.2348], ["O", 0.6284, 0.3899, 0.0251], ["O", 0.3511, 0.5516, 0.1385], ["Zr", 0.9233, 0.3226, 0.0681], ["O", 0.1094, 0.451, 0.5958], ["O", 0.9131, 0.1263, 0.8023], ["O", 0.2212, 0.1483, 0.5261], ["O", 0.7892, 0.6968, 0.7381], ["O", 0.3132, 0.7962, 0.1679], ["O", 0.0826, 0.3437, 0.0283]]}, "run_times": ["r²SCAN and HSE06 on the channel's crystal in our DFT code (8 atoms): 26 s on 16 vCPUs (Intel Xeon).", "melt, quench and vibrations of the glass with PET-MAD, 6 runs (105 atoms): 2,096 to 2,919 s each on 4 vCPUs (AMD EPYC).", "r²SCAN relaxation of the glass in our DFT code, 6 runs (105 atoms): 147 to 298 s each on 16 vCPUs (AMD EPYC, Intel Xeon).", "levels of the glass in our DFT code, once with HSE06 and twice with dielectric-dependent PBE0, 6 runs (105 atoms): 172 to 448 s each on 16 vCPUs (AMD EPYC, Intel Xeon).", "melt and quench of the insulator on the channel with PET-MAD, 10 runs (224 atoms): 577 to 1,143 s each on 16 vCPUs (AMD EPYC, Intel Xeon).", "r²SCAN relaxation of the stack in our DFT code, 10 runs (224 atoms): 92 to 252 s each on 16 vCPUs (AMD EPYC, Intel Xeon)."]}